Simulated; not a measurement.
{"formula": "Cd(C2H6OS)2(SCN)2", "space_group": "P-1", "property": "electric field gradients and quadrupole couplings", "method": {"name": "r²SCAN+rVV10", "program": "dft", "known_error": "In our tests on 74 crystals, 83 quadrupole couplings of various elements lay typically 10% from the measured ones, and within 25% four times in five, though small ones can be far off."}, "notes": ["The gradients are for atoms at rest. Vzz is the tensor's principal value of largest size. A coupling is the size of eQVzz/h, for the isotope's tabulated quadrupole moment Q (Stone, IAEA, INDC(NDS)-0833, 2021). A site's number counts its element's sites in the structure's order.", "Our tests had no ²H, and no ¹⁴N in a molecule. Where water or a CH₃, NH₃ or NH₄ group turns, a measured coupling is an average, and can be far smaller.", "The remaining notes are on the crystal's structure and ground state.", "The gap in r²SCAN+rVV10 is typically 20 to 30% too narrow, by our tests."], "values": {"sites": {"N": {"Vzz_1e21_V_per_m2": -3.51, "asymmetry": 0.25, "Vzz_axis": "towards a neighbouring C", "isotope": "14N", "quadrupole_coupling_size_MHz": 1.74, "highest_NQR_line_MHz": 1.41}, "H1": {"Vzz_1e21_V_per_m2": 2.68, "asymmetry": 0.03, "isotope": "2H", "quadrupole_coupling_size_MHz": 0.185, "highest_NQR_line_MHz": 0.14}, "H2": {"Vzz_1e21_V_per_m2": 2.78, "asymmetry": 0.04, "isotope": "2H", "quadrupole_coupling_size_MHz": 0.192, "highest_NQR_line_MHz": 0.146}, "H3": {"Vzz_1e21_V_per_m2": 2.8, "asymmetry": 0.04, "isotope": "2H", "quadrupole_coupling_size_MHz": 0.193, "highest_NQR_line_MHz": 0.147}, "H4": {"Vzz_1e21_V_per_m2": 2.69, "asymmetry": 0.03, "isotope": "2H", "quadrupole_coupling_size_MHz": 0.186, "highest_NQR_line_MHz": 0.141}, "H5": {"Vzz_1e21_V_per_m2": 2.78, "asymmetry": 0.04, "isotope": "2H", "quadrupole_coupling_size_MHz": 0.192, "highest_NQR_line_MHz": 0.146}, "H6": {"Vzz_1e21_V_per_m2": 2.76, "asymmetry": 0.04, "isotope": "2H", "quadrupole_coupling_size_MHz": 0.191, "highest_NQR_line_MHz": 0.145}, "Cd": {"Vzz_1e21_V_per_m2": -6.73, "asymmetry": 0.54}, "C1": {"Vzz_1e21_V_per_m2": 2.23, "asymmetry": 0.2}, "C2": {"Vzz_1e21_V_per_m2": 2.32, "asymmetry": 0.23}, "C3": {"Vzz_1e21_V_per_m2": -3.24, "asymmetry": 0.03}, "O": {"Vzz_1e21_V_per_m2": 16.8, "asymmetry": 0.18, "isotope": "17O", "quadrupole_coupling_size_MHz": 10.4, "highest_NQR_line_MHz": 3.1}, "S1": {"Vzz_1e21_V_per_m2": -20.4, "asymmetry": 0.4, "isotope": "33S", "quadrupole_coupling_size_MHz": 34.2, "highest_NQR_line_MHz": 17.5}, "S2": {"Vzz_1e21_V_per_m2": 21.0, "asymmetry": 0.26, "isotope": "33S", "quadrupole_coupling_size_MHz": 35.3, "highest_NQR_line_MHz": 17.8}}}, "structure": {"cell": {"a": 5.837, "b": 7.786, "c": 8.081, "alpha": 112.37, "beta": 103.79, "gamma": 95.83}, "sites": [["N", "2i", 0.2532, 0.8104, 0.897], ["H", "2i", 0.0358, 0.7978, 0.5293], ["H", "2i", 0.1573, 0.435, 0.5891], ["H", "2i", 0.1198, 0.6043, 0.3608], ["H", "2i", 0.3203, 0.0752, 0.5406], ["H", "2i", 0.5257, 0.3003, 0.6869], ["H", "2i", 0.51, 0.1205, 0.772], ["Cd", "1a", 0, 0, 0], ["C", "2i", 0.0281, 0.332, 0.6006], ["C", "2i", 0.4078, 0.1806, 0.6843], ["C", "2i", 0.4116, 0.7742, 0.8327], ["O", "2i", -0.0069, 0.8984, 0.2345], ["S", "2i", 0.181, 0.2736, 0.7857], ["S", "2i", 0.3739, 0.284, 0.2615]], "relaxed_in": "r²SCAN+rVV10", "starting_structure": "a measured one from the Crystallography Open Database"}, "ground_state": {"method": "r²SCAN+rVV10", "program": "dft", "energy_above_hull_meV_per_atom": 238, "magnetic_order": "none"}, "notes_on_the_results": {"notes": ["By Löwdin's projections, N's p orbital along the axis of Vzz holds 1.46 electrons, and the two across it 1.25 each on average. These counts move charge from anions to cations, so they compare only between sites with like neighbours, and to about 0.03 electron. In our tests such counts followed large changes of a gradient, but not always those of about 10%.", "The remaining notes are on the crystal's structure and ground state.", "Its volume ends 6% smaller than in the measured structure from which it began. The calculation leaves out thermal and zero-point expansion."]}, "run_times": {"this_property": ["r²SCAN+rVV10 single point with electric field gradients (27 atoms, 140 k-points): 20 s on 16 vCPUs (AMD EPYC).", "r²SCAN+rVV10 single point (27 atoms, 140 k-points): 18 s on 16 vCPUs (AMD EPYC).", "Together these used 10 vCPU-minutes."]}}